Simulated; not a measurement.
{"formula": "RbRaNbS4", "space_group": "P2_1/m", "property": "spin–orbit splittings at the band edges", "method": {"name": "r²SCAN with spin–orbit coupling", "program": "dft", "known_error": "In our tests on 11 semiconductors with no atom heavier than tellurium, r²SCAN's split-off energies were typically 5% under the measured ones (in Carrier and Wei, arXiv:cond-mat/0403409), while its gaps are usually too narrow, and its spin splittings have had only one test against measurement (Sakano et al., arXiv:1205.3005)."}, "notes": ["The bands, and so the gap, were made self-consistent with spin–orbit coupling, with no atom moved.", "The crystal has an inversion, which with time reversal keeps every level twofold, so no band's spins are split.", "Coordinates of k are in the reciprocal axes of the conventional cell.", "The remaining notes are on the crystal's structure and ground state.", "Nearly all the compounds of Ra from which the hull is built are copies of like elements' compounds, so a missing competing phase is likelier than usual.", "The gap in r²SCAN+rVV10 is typically 20 to 30% too narrow, by our tests."], "values": {"r²SCAN_gap_without_the_coupling_eV": 2.63, "r²SCAN_gap_with_the_coupling_eV": 2.62, "valence_top_at": "near k = (0.37, 0, 0.23)", "conduction_bottom_at": "Γ", "valence_spin_splitting_meV": 0, "valence_spin_splitting_coefficient_α_eV_Å": 0, "conduction_spin_splitting_meV": 0, "conduction_spin_splitting_coefficient_α_eV_Å": 0}, "structure": {"cell": {"a": 7.173, "b": 6.984, "c": 9.264, "beta": 108.41}, "sites": [["Rb", "2e", 0.1905, 0.25, 0.422], ["Ra", "2e", 0.276, 0.25, 0.9572], ["Nb", "2e", 0.6929, 0.25, 0.7865], ["S", "2e", 0.8591, 0.25, 0.0429], ["S", "2e", 0.9046, 0.25, 0.6487], ["S", "4f", 0.5099, 0.0071, 0.2638]], "relaxed_in": "r²SCAN+rVV10", "starting_structure": "a guess, made by putting other elements into another crystal's structure, with its cell estimated from like compounds, by learned potentials and a fit to DFT's volumes"}, "ground_state": {"method": "r²SCAN+rVV10", "program": "dft", "energy_above_hull_meV_per_atom": 0, "magnetic_order": "none"}, "notes_on_the_results": {"notes": ["Without the coupling, neither edge is a threefold level that lies clear of the other bands, so no split-off energy is given."]}, "run_times": {"this_property": ["r²SCAN single point, 2 runs (14 atoms): 26 s (24 k-points) and 60 s (90 k-points) on 4 vCPUs (Intel Xeon).", "r²SCAN single point with band energies (14 atoms, 24 k-points, bands at 76 k-points): 14 s on 16 vCPUs (Intel Xeon).", "r²SCAN single point with band energies, 2 runs (14 atoms, 24 k-points): 39 s (bands at 23 k-points) and 40 s (bands at 20 k-points) on 4 vCPUs (Intel Xeon).", "r²SCAN+SOC single point with band energies (14 atoms, 24 k-points, with a search for the band edges over many further k-points): 17 min on 16 vCPUs (Intel Xeon).", "Together these used 4.8 vCPU-hours."]}}